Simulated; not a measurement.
{"formula": "PuI4", "space_group": "P-1", "property": "refractive index and optical absorption", "method": {"name": "r²SCAN+rVV10 by independent particles, moved to HSE06's gap, without excitons, local fields, phonons or spin–orbit coupling", "program": "dft", "known_error": "We have no test on magnets, and in our tests on 54 other crystals with direct gaps over 1.2 eV, it missed the refractive index measured below the gap by 3% on average."}, "notes": ["In a magnet one shift for all transitions is crude, and those within an ion's own shell, which colour many such crystals, are missing. Local fields would lower the index and the absorption most for light polarised perpendicular to its layers. In our tests on four layered semiconductors, that index less the one within the layers was 0.2 to 0.6 too high, so a large birefringence may be half the real one, and a small one many times too small or of the wrong sign. With Pu, spin–orbit coupling could lower the edge by anything from almost nothing to about 1.2 eV, and no value from this spectrum is corrected for that. If p, d or f levels of Pu and I form a band edge, spin–orbit coupling mixes them, which can brighten a weak or forbidden transition, though not one that parity forbids, and can shrink the spread between polarisations. r²SCAN+rVV10 misplaces the f levels of Pu, so the transitions from or to them are unreliable.", "Spin–orbit coupling, which is left out, splits a partly filled f shell, and may change the gap and this spectrum markedly.", "The onsets share the error of HSE06's gap. We have no test on such magnets, and in our tests on four magnetic dioxides of actinides HSE06 missed the measured gap by 0.3 eV on average.", "The remaining notes are on the crystal's structure and ground state.", "A partly filled 5f shell has several states in r²SCAN, and a calculation can end in one that is up to 0.1 eV per atom above the lowest, with another gap and another ranking of the magnetic orders. An order of the 5f electrons can distort a crystal far more here than it really does: in our tests it strained a cubic one by 3.5%.", "r²SCAN puts the filled 5f levels of plutonium too high and the empty ones too low, so the real gap may be much wider than r²SCAN's, as it was by 1.5 to 2 eV in our tests of three dioxides.", "r²SCAN+rVV10 can choose the wrong magnetic order, or give one to a crystal that really has none."], "caution": "Some of these results are doubtful; see the notes after them.", "structure": {"cell": {"a": 7.377, "b": 7.439, "c": 7.882, "alpha": 80.13, "beta": 77.03, "gamma": 84.12}, "sites": [["Pu", "2i", 0.2014, 0.0447, 0.1943], ["I", "2i", 0.0938, 0.7404, 0.0252], ["I", "2i", 0.1346, 0.7765, 0.5418], ["I", "2i", 0.3797, 0.3292, 0.2954], ["I", "2i", 0.4224, 0.177, 0.8085]], "relaxed_in": "r²SCAN+rVV10", "starting_structure": "a calculated one, made by putting other elements into a structure from the Materials Project or the Crystallography Open Database and relaxing it with the learned potential PET-OMat"}, "values": {"refractive_index_at_long_wavelengths": 3.29, "electronic_permittivity": 10.8, "refractive_index_at_589_nm": 2.01, "refractive_index_at_589_nm_by_polarisation": {"at 22° from a": 1.87, "at 39° from b": 2.01, "at 50° from c": 2.15}, "birefringence_at_long_wavelengths": 0.583, "birefringence_at_589_nm": 0.284, "abbe_number": null, "onset_of_direct_absorption_at_1_per_μm_eV": 0.49, "onset_above_band_gap_eV": 0.16, "onset_of_direct_absorption_at_10_per_μm_eV": 0.8, "direct_absorption_at_589_nm_per_μm": 7.8, "efficiency_of_an_ideal_solar_cell_0.5_μm_thick_by_direct_absorption_percent": 5.9}, "ground_state": {"method": "r²SCAN+rVV10", "program": "dft", "energy_above_hull_meV_per_atom": 67, "magnetic_order": "antiferromagnetic"}, "notes_on_the_results": {"notes": ["Every transition is moved up by 0.03 eV, which makes the least direct gap 0.35 eV, as in HSE06. The band gap in HSE06 is 0.32 eV, and without phonons nothing is absorbed between the two.", "The transition across r²SCAN+rVV10's least direct gap is weak: its Kane energy 2|p|²/m is 0.02 eV, as a mean over polarisations. No transition at that point up to 3.0 eV higher has a mean Kane energy of 1 eV.", "Some polarisation reaches 1 per μm at 0.36 eV, and at 0.56 eV all of them do, a spread of 0.20 eV. The first polarisation lies at 16° from c and the last at 41° from b, 48° apart. In between, the strongest absorption falls back to 0.76 per μm, at 0.44 eV.", "Up to 7 eV, the mean ε₂, smoothed by 0.1 eV, has a peak of 9.4 at 0.9 eV.", "Light of 589 nm lies above the direct gap, so the index there is the real part of a complex one, which we haven't tested and which can change fast with the wavelength. The mean index rises by 0.2842 from 656 to 486 nm, for an Abbe number of 3.6, which doesn't count, since the crystal absorbs at or near those wavelengths.", "Sunlight (AM1.5G) offers 68.6 mA/cm² above the band gap of 0.32 eV, of which a film 500 nm thick on a mirror, with no reflection at its front, absorbs 66.9. With only the radiative loss of a perfect absorber with that gap, a film's efficiency would be 5.9%.", "Where absorption is strong near so narrow a direct gap, a small error in that gap changes the index greatly, even at long wavelengths. So the index, the permittivity and any birefringence may be far off.", "The remaining notes are on the crystal's structure and ground state.", "The crystal's relaxation began in space group C2/m with 10 atoms in the primitive cell, and didn't keep that symmetry.", "Another structure of this formula, one built by analogy with a form of ThI₄, in space group P2_1/c, lies 21 meV per atom below the crystal.", "The ground state's moments on plutonium are the spins alone, without the orbital moments that spin–orbit coupling brings. The real moments on plutonium, and their order, may be quite different, or they may vanish.", "The ground state's band edges weren't searched for again with spin–orbit coupling, so its gap with that may be too wide."]}, "run_times": {"this_property": ["HSE06 single point with band energies, 2 runs (20 atoms, 12 k-points, bands at 6 k-points, spin-polarised): 91 min to 2.2 h each on 32 vCPUs (Intel Xeon).", "PBEsol+U single point, with its SCF unconverged (20 atoms, 4 k-points, spin-polarised): 76 s on 4 vCPUs (AMD EPYC).", "PBEsol+U single point, 2 runs (20 atoms, 4 k-points, spin-polarised): 16 s to 5.9 min each on 4 vCPUs (AMD EPYC).", "PBEsol+U search for the lowest filling of the orbitals (20 atoms, 4 k-points, spin-polarised, light settings): 12 min on 4 vCPUs (AMD EPYC).", "r²SCAN+rVV10 single point with independent-particle optics, 2 runs (20 atoms, 64 k-points, spin-polarised): 9.2 min (1 k-point for the optics, 76 empty bands) and 1.7 h (185 empty bands, k·p interpolation between the k-points) on 16 vCPUs (Intel Xeon).", "Together these used 152 vCPU-hours."]}}